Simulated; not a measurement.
{"formula": "GeO2", "space_group": "P4_2/mnm", "property": "infrared spectrum", "method": {"name": "r²SCAN, from the harmonic vibrations at Γ and the Born charges", "program": "dft", "known_error": "In our tests of r²SCAN on 200 measured infrared and Raman lines of 41 crystals, half of the frequencies were within 1.6% and nine in ten within 7%, soft ones worst, but no intensity was compared with a measurement."}, "notes": ["By symmetry, the optical modes are A1g + B1g + B2g + Eg, seen in Raman spectra alone; A2u + 3Eu, seen in infrared spectra alone; and A2g + 2B1u, seen in neither.", "The lines are at their harmonic, transverse frequencies. Stability away from Γ wasn't calculated. Intensities are areas, averaged over directions and for a mole of the formula as it's written. A relative one has the largest as 100, and is null where symmetry forbids the line. Brackets give the direction of the field that is absorbed. Only the main shares of the kinetic energy are given. A line with no motion named may still stretch bonds.", "The remaining notes are on the crystal's structure and ground state.", "The gap in r²SCAN is typically 20 to 30% too narrow, by our tests."], "caution": "Some of these results are doubtful; see the notes after them.", "structure": {"cell": {"a": 4.411, "c": 2.87}, "sites": [["Ge", "2a", 0, 0, 0], ["O", "4f", 0.306, 0.306, 0]], "relaxed_in": "r²SCAN", "starting_structure": "a measured one from the Crystallography Open Database"}, "values": {"infrared_active_lines": 4, "strongest_line_cm-1": 311, "its_intensity_km_per_mol": 933, "total_intensity_km_per_mol": 2480, "highest_polar_longitudinal_frequency_cm-1": 822, "lines": [{"frequency_cm-1": 167, "symmetry": "B1g", "relative_intensity": null, "raman_active": true, "kinetic_energy": "O 100%"}, {"frequency_cm-1": 213, "symmetry": "B1u", "relative_intensity": null, "raman_active": false, "kinetic_energy": "Ge 93%"}, {"frequency_cm-1": 311, "symmetry": "Eu (⊥ c)", "relative_intensity": 100, "raman_active": false, "kinetic_energy": "O 70%, Ge 30%"}, {"frequency_cm-1": 363, "symmetry": "Eu (⊥ c)", "relative_intensity": 0, "raman_active": false, "kinetic_energy": "Ge 88%"}, {"frequency_cm-1": 475, "symmetry": "A2g", "relative_intensity": null, "raman_active": false, "kinetic_energy": "O 100%"}, {"frequency_cm-1": 502, "symmetry": "A2u (∥ c)", "relative_intensity": 92, "raman_active": false, "kinetic_energy": "O 69%, Ge 31%", "motion": "stretches Ge–O"}, {"frequency_cm-1": 523, "symmetry": "Eg", "relative_intensity": null, "raman_active": true, "kinetic_energy": "O 100%"}, {"frequency_cm-1": 648, "symmetry": "B1u", "relative_intensity": null, "raman_active": false, "kinetic_energy": "O 93%", "motion": "stretches Ge–O"}, {"frequency_cm-1": 650, "symmetry": "Eu (⊥ c)", "relative_intensity": 74, "raman_active": false, "kinetic_energy": "O 88%", "motion": "stretches Ge–O"}, {"frequency_cm-1": 691, "symmetry": "A1g", "relative_intensity": null, "raman_active": true, "kinetic_energy": "O 100%", "motion": "stretches Ge–O"}, {"frequency_cm-1": 855, "symmetry": "B2g", "relative_intensity": null, "raman_active": true, "kinetic_energy": "O 100%", "motion": "stretches Ge–O"}]}, "measured": ["The measured highest Raman-active phonon that isn't an LO mode is 873 cm⁻¹, by Raman spectroscopy (Micoulaut et al., arXiv:cond-mat/0609730, 2006).", "A measured frequency includes anharmonicity, which a harmonic one leaves out, and a mode that the measurement doesn't see can lie higher."], "ground_state": {"method": "r²SCAN", "program": "dft", "energy_above_hull_meV_per_atom": 0, "magnetic_order": "none"}, "notes_on_the_results": {"notes": ["The measured lines, matched by symmetry and order, are as quoted by Bushick et al. (arXiv:1911.09750).", "The second strongest line, at 502 cm⁻¹, is 92% as strong as the strongest, so a small error could make them change places.", "The Born charges, as means over directions and each element's atoms, are 4.22 for Ge and −2.11 for O."]}, "run_times": {"this_property": ["r²SCAN DFPT Γ-point phonons, permittivity and Born charges with their ground state (6 atoms, 250 k-points, 360-point k-mesh for the field's response in a reduced basis): 1.7 min on 4 vCPUs (AMD EPYC)."]}}